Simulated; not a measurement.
{"formula": "LiYAc2S5", "space_group": "Cmc2_1", "property": "orbital make-up of the electronic states", "method": {"name": "r²SCAN, with Löwdin's projections of the states", "program": "our DFT code", "known_error": "In our tests on 61 crystals, our DFT code and VASP agreed within 0.05 eV on a centre and 1 point on a share nine times in ten, but another choice of orbitals often changes a share by 10 to 60% of itself, and typically moves a centre by 0.1 eV, or by 0.3 for an early metal's d and 0.7 for a metal's p."}, "notes": ["Our DFT code projects the states on free atoms' orbitals, made orthogonal by Löwdin's method, and our own script averages over energy, so counts and shares are approximate.", "A shell's centre is the mean energy of the middle 80% of its filled states, over all its element's atoms, and its marks are the means around their 10% and 90% points. Its count includes its share of the bonds, so a formally empty shell has one too.", "The shares of the highest filled and the lowest empty state are means over any states that are degenerate with them. Those within 0.3 eV can differ, since a flatter band nearby can outweigh that state.", "The rest of the states lies in shells that aren't named, such as most elements' outer s, or in no orbital, as between the atoms. Most metals' empty p shells aren't projected on, so their neighbours' counts and shares take in part of that weight.", "The d shells of Y and Ac are wide enough to take in part of the neighbours' states, so their weight in the filled states can be too high.", "The f shell of Ac is empty in the free atom, so its count is mixed in from other states, and its weight in the filled states depends much on the projection.", "r²SCAN puts the empty f levels of Ac too low, so their share of the lowest empty states can be too high.", "The values leave out spin–orbit coupling.", "The remaining notes are on the crystal's structure and ground state.", "The gap in r²SCAN is typically 20 to 30% too narrow, by our tests."], "structure": {"cell": {"a": 4.142, "b": 17.026, "c": 12.24}, "sites": [["Li", "4a", 0, 0.0184, 0], ["Y", "4a", 0, 0.3029, 0.4746], ["Ac", "4a", 0, 0.3748, 0.1771], ["Ac", "4a", 0, 0.3903, 0.7923], ["S", "4a", 0, 0.0004, 0.1946], ["S", "4a", 0, 0.1403, 0.4785], ["S", "4a", 0, 0.1938, 0.1247], ["S", "4a", 0, 0.2112, 0.8229], ["S", "4a", 0, 0.4526, 0.4187]], "relaxed_in": "r²SCAN", "starting_structure": "a calculated one from the Alexandria database"}, "values": {"filled_shells": {"Y 4d": {"electrons_per_atom": 1.7, "centre_eV": null, "lower_mark_eV": null, "upper_mark_eV": -1.1}, "Ac 6d": {"electrons_per_atom": 1.8, "centre_eV": null, "lower_mark_eV": null, "upper_mark_eV": -1.2}, "Ac 5f": {"electrons_per_atom": 0.5, "centre_eV": -3.0, "lower_mark_eV": -11.3, "upper_mark_eV": -0.7}, "S 3p": {"electrons_per_atom": 4.7, "centre_eV": -1.83, "lower_mark_eV": -3.2, "upper_mark_eV": -0.5}}, "shares_within_0.3_eV_of_the_valence_band_top_percent": {"S 3p": 90, "Ac 6d": 3, "Y 4d": 2, "Ac 5f": 2, "the rest": 3}, "shares_within_0.3_eV_of_the_conduction_band_bottom_percent": {"Ac 6d": 44, "Y 4d": 34, "S 3p": 10, "Ac 5f": 7, "the rest": 5}, "shares_of_the_highest_filled_state_percent": {"S 3p": 93, "Y 4d": 2, "Ac 6d": 2, "Ac 5f": 1, "the rest": 3}, "shares_of_the_lowest_empty_state_percent": {"Ac 6d": 47, "Y 4d": 32, "S 3p": 10, "Ac 5f": 6, "the rest": 5}}, "ground_state": {"method": "r²SCAN", "program": "our DFT code", "energy_above_hull_meV_per_atom": 15, "magnetic_order": "none"}, "notes_on_the_results": {"notes": ["Part of Y 4d lies far down, among the s bands, which pull its lower mark down to −11.4 eV, and can pull its centre too, which comes out at −3.21 eV, so neither is given as a value.", "Part of Ac 6d lies far down, among the s bands, which pull its lower mark down to −11.7 eV, and can pull its centre too, which comes out at −3.80 eV, so neither is given as a value.", "Energies are from the valence-band top, and states are counted down to −12 eV, or −17 for Y 4d, Ac 6d and S 3p. A shell may have gaps between its marks, so its centre is a mean and needn't be a level. Weight in a distant band can pull a mark far out, and the centre too."]}, "run_times": {"this_property": ["Our DFT code, r²SCAN single point with density of states (18 atoms, 108 k-points, 980-point k-mesh for the density of states): 4.0 min on 16 vCPUs (Intel Xeon)."]}}